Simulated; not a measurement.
{"formula": "PuI3Br", "space_group": "Imma", "property": "orbital make-up of the electronic states", "method": {"name": "r²SCAN+rVV10, with Löwdin's projections of the states", "program": "our DFT code", "known_error": "In our tests on 61 crystals, our DFT code and VASP agreed within 0.05 eV on a centre and 1 point on a share nine times in ten, but another choice of orbitals often changes a share by 10 to 60% of itself, and typically moves a centre by 0.1 eV, or by 0.3 for an early metal's d and 0.7 for a metal's p."}, "notes": ["Our DFT code projects the states on free atoms' orbitals, made orthogonal by Löwdin's method, and our own script averages over energy, so counts and shares are approximate.", "A shell's centre is the mean energy of the middle 80% of its filled states, over all its element's atoms, and its marks are the means around their 10% and 90% points. Its count includes its share of the bonds, so a formally empty shell has one too.", "Energies are from the valence-band top, and states are counted down to −12 eV, or −17 for Pu 6d, I 5p and Br 4p. A shell may have gaps between its marks, so its centre is a mean and needn't be a level. Weight in a distant band can pull a mark far out, and the centre too.", "In reality the 5f states of Pu are much changed by spin–orbit coupling and by correlation, which are left out, so their figures are only a rough guide.", "The shares of the highest filled and the lowest empty state are means over any states that are degenerate with them. Those within 0.3 eV can differ, since a flatter band nearby can outweigh that state.", "The rest of the states lies in shells that aren't named, such as most elements' outer s, or in no orbital, as between the atoms. Most metals' empty p shells aren't projected on, so their neighbours' counts and shares take in part of that weight.", "The d shell of Pu is wide enough to take in part of the neighbours' states, so its weight in the filled states can be too high.", "These states are calculated without spin–orbit coupling, which would split Br 4p and I 5p.", "The remaining notes are on the crystal's structure and ground state.", "A partly filled 5f shell has several states in r²SCAN, and a calculation can end in one that is up to 0.1 eV per atom above the lowest, with another gap and another ranking of the magnetic orders.", "r²SCAN puts the filled 5f levels of plutonium too high and the empty ones too low, so the real gap may be much wider than r²SCAN's, as it was by 1.5 to 2 eV in our tests of three dioxides.", "r²SCAN+rVV10 can choose the wrong magnetic order, or give one to a crystal that really has none."], "caution": "The crystal's structure or ground state is in some doubt; see the notes after the results.", "structure": {"cell": {"a": 8.793, "b": 9.758, "c": 9.775}, "sites": [["Pu", "4c", 0.25, 0.25, 0.25], ["I", "4e", 0, 0.25, 0.0336], ["I", "8g", 0.25, 0.5472, 0.25], ["Br", "4e", 0, 0.25, 0.4358]], "relaxed_in": "r²SCAN+rVV10", "starting_structure": "a calculated one from the Alexandria database"}, "values": {"filled_shells": {"Pu 6d": {"electrons_per_atom": 2.3, "centre_eV": null, "lower_mark_eV": null, "upper_mark_eV": -1.1}, "Pu 5f": {"electrons_per_atom": 5.1, "centre_eV": -1.43, "lower_mark_eV": -2.2, "upper_mark_eV": -0.5}, "I 5p": {"electrons_per_atom": 5.1, "centre_eV": -1.51, "lower_mark_eV": -2.9, "upper_mark_eV": -0.5}, "Br 4p": {"electrons_per_atom": 5.2, "centre_eV": -2.76, "lower_mark_eV": -3.7, "upper_mark_eV": -1.4}}, "shares_within_0.3_eV_of_the_valence_band_top_percent": {"I 5p": 87, "Pu 5f": 11, "Br 4p": 1, "Pu 6d": 1, "the rest": 1}, "shares_within_0.3_eV_of_the_conduction_band_bottom_percent": {"Pu 5f": 73, "I 5p": 24, "Br 4p": 2, "Pu 6d": 1, "the rest": 1}, "shares_of_the_highest_filled_state_percent": {"I 5p": 98, "Br 4p": 2}, "shares_of_the_lowest_empty_state_percent": {"Pu 5f": 86, "I 5p": 12, "the rest": 1}}, "ground_state": {"method": "r²SCAN+rVV10", "program": "our DFT code", "energy_above_hull_meV_per_atom": 87, "magnetic_order": "antiferromagnetic"}, "notes_on_the_results": {"notes": ["Part of Pu 6d lies far down, among the s bands, which pull its lower mark down to −12.6 eV, and can pull its centre too, which comes out at −4.01 eV, so neither is given as a value.", "The remaining notes are on the crystal's structure and ground state.", "The ground state's moments on plutonium are the spins alone, without the orbital moments that spin–orbit coupling brings. The real moments on plutonium, and their order, may be quite different, or they may vanish.", "The ground state's band edges weren't searched for again with spin–orbit coupling, so its gap with that may be too wide."]}, "run_times": {"this_property": ["Our DFT code, r²SCAN+rVV10 single point with density of states (20 atoms, 48 k-points, 256-point k-mesh for the density of states, spin-polarised): 5.6 min on 16 vCPUs (AMD EPYC)."]}}